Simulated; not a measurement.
{"formula": "Cs3RbNa2Bi2", "space_group": "P3m1", "property": "effective masses", "method": {"name": "r²SCAN+rVV10 without spin–orbit coupling or phonons, as the bare bands' conductivity masses, averaged over each edge's carriers at 300 K", "program": "The DFT code and BoltzTraP2 26.3.1", "known_error": "In our tests on two lead chalcogenides, of whose gaps spin–orbit coupling takes much, masses without it were about four times the measured ones or more."}, "notes": ["A carrier's mass is the harmonic mean over directions.", "The distance to the next band is the least at one k-point, among the states within 0.1 eV of the edge.", "Spin–orbit coupling splits a degenerate valence top, and can make the holes' density-of-states mass lighter.", "The remaining notes are on the crystal's structure and ground state.", "Without spin–orbit coupling, the gap in r²SCAN+rVV10 of a compound of Pb, Bi or Po can be far wider than the real one, as it is in PbTe and Bi₂Te₃.", "With spin–orbit coupling a gap in r²SCAN+rVV10 is usually too narrow, so it needn't be nearer the real one than the gap without."], "caution": "Some of these results are doubtful; see the notes after them.", "values": {"electron_mass_mₑ": 0.15, "electron_masses_by_direction_mₑ": {"in the ab plane": 0.13, "along c": 0.2}, "electron_density_of_states_mass_mₑ": 0.14, "effective_density_of_conduction_states_at_300_K_per_cm3": 1.3e+18, "conduction_bottom_at": "Γ", "distance_to_the_next_conduction_band_eV": 1.49, "hole_mass_mₑ": 2.7, "hole_masses_by_direction_mₑ": {"in the ab plane": 2.8, "along c": 2.5}, "hole_density_of_states_mass_mₑ": 5.9, "effective_density_of_valence_states_at_300_K_per_cm3": 3.6e+20, "valence_top_at": "Γ", "distance_to_the_next_valence_band_eV": 0.0}, "structure": {"cell": {"a": 5.843, "c": 12.327}, "sites": [["Cs", "1a", 0, 0, 0], ["Cs", "1a", 0, 0, 0.3302], ["Cs", "1b", "1/3", "2/3", 0.5036], ["Rb", "1b", "1/3", "2/3", 0.83], ["Na", "1c", "2/3", "1/3", 0.1626], ["Na", "1c", "2/3", "1/3", 0.6757], ["Bi", "1a", 0, 0, 0.6718], ["Bi", "1b", "1/3", "2/3", 0.1631]], "relaxed_in": "r²SCAN+rVV10", "starting_structure": "a calculated one from the Open Quantum Materials Database"}, "ground_state": {"method": "r²SCAN+rVV10", "program": "dft", "energy_above_hull_meV_per_atom": 5, "magnetic_order": "none"}, "notes_on_the_results": {"notes": ["Spin–orbit coupling, which is left out, takes much of HSE06's gap, so the real masses may be far from these, and even several times lighter.", "Two bands meet at the valence top, to within 5 meV.", "With spin–orbit coupling HSE06 leaves little or no gap, so the real crystal may be a semimetal without these band edges."]}, "run_times": {"this_property": ["r²SCAN+rVV10 single point with band energies, 2 runs (8 atoms, 81 k-points): 23 s (bands at 28 k-points) and 38 s (bands at 36 k-points) on 4 vCPUs (Intel Xeon).", "r²SCAN+rVV10 single point with band energies, 4 runs (8 atoms, 81 k-points): from 13 s to 43 s (both of those: bands at 320 k-points) on 16 vCPUs, summing to 97 s.", "BoltzTraP2, band interpolation and Boltzmann transport (8 atoms, 6 bands, 284 irreducible k-points): 20 s on 4 vCPUs (Intel Xeon).", "Together these used 31 vCPU-minutes."]}}